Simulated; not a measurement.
{"formula": "Ba4SbAsO", "space_group": "I4mm", "property": "quasiparticle band gap", "method": {"name": "G₀W₀ from r²SCAN, without phonons or spin–orbit coupling, but for the values that name the coupling", "program": "dft", "known_error": "In our tests on 25 oxides such as SnO₂, CaO and LaAlO₃, G₀W₀ from r²SCAN missed 12 measured band gaps by 0.4 eV on average, either way, and lay 0.3 above 13 edges of absorption."}, "notes": ["For the gap with spin–orbit coupling, each band edge is moved as the coupling moves it in r²SCAN.", "The DFT code gives the quasiparticle levels, and our own scripts extrapolate them in plane waves and k-points and interpolate them onto a denser mesh of k-points.", "Coordinates of k are in the reciprocal axes of the conventional cell."], "values": {"band_gap_eV": 1.54, "gap_type": "direct", "valence_top_at": "zone-boundary point k = (0, 0, 1)", "conduction_bottom_at": "zone-boundary point k = (0, 0, 1)", "least_direct_gap_eV": 1.54, "numerical_error_eV": 0.06, "quasiparticle_weight_at_valence_top": 0.76, "quasiparticle_weight_at_conduction_bottom": 0.78, "gap_between_the_same_states_in_r²SCAN_eV": 0.96, "gap_between_the_same_states_with_bare_exchange_eV": 5.7, "band_gap_with_spin_orbit_eV": 1.41, "least_direct_gap_with_spin_orbit_eV": 1.41}, "structure": {"cell": {"a": 5.152, "c": 18.189}, "sites": [["Ba", "2a", 0, 0, 0], ["Ba", "2a", 0, 0, 0.3555], ["Ba", "4b", 0, 0.5, 0.163], ["Sb", "2a", 0, 0, 0.8051], ["As", "2a", 0, 0, 0.5342], ["O", "2a", 0, 0, 0.1422]], "relaxed_in": "r²SCAN+rVV10", "starting_structure": "a calculated one from the Open Quantum Materials Database"}, "ground_state": {"method": "r²SCAN+rVV10", "program": "dft", "energy_above_hull_meV_per_atom": 0, "band_gap_eV": 0.92, "band_gap_with_spin_orbit_eV": 0.78, "magnetic_order": "none"}, "notes_on_the_results": {"notes": ["G₀W₀ starts from r²SCAN without rVV10, whose gap on this structure is 0.96 eV.", "On 72 k-points, with the screening and the empty bands cut off at 100 eV, G₀W₀'s gap is an unconverged 1.39 eV. Extrapolating the mesh, from 32 and 72 points, changes that by +0.01 eV. Extrapolating the basis, by runs with harder PAW files and cutoffs of up to 260 eV on a coarser mesh, and by a remainder that is fitted to higher cutoffs in small cells, changes it by +0.14 eV. The numerical error is about ±0.06 eV, mostly from the basis."]}, "run_times": {"this_property": ["G₀W₀@r²SCAN quasiparticle energies with their ground state, 4 runs (7 atoms): from 24 s (2×2×2 k-mesh, 586 bands, 100 eV screening cutoff) to 2.1 min (2×2×2 k-mesh, 1,203 bands, 165 eV screening cutoff) on 4 vCPUs (Intel Xeon), summing to 5.0 min.", "G₀W₀@r²SCAN quasiparticle energies with their ground state, 2 runs (7 atoms): 27 s (72 k-points, 586 bands, 100 eV screening cutoff) and 86 s (2×2×2 k-mesh, 2,339 bands, 260 eV screening cutoff) on 16 vCPUs.", "r²SCAN+rVV10 single point with band energies (7 atoms, 75 k-points, bands at 15 k-points): 17 s on 4 vCPUs (Intel Xeon).", "r²SCAN single point, 2 runs (7 atoms): 9 s (75 k-points) and 11 s (147 k-points) on 4 vCPUs (AMD EPYC).", "r²SCAN single point with band energies, 3 runs (7 atoms, 75 k-points): from 9 s (bands at 6 k-points) to 14 s (bands at 50 k-points) on 4 vCPUs (AMD EPYC), summing to 35 s.", "r²SCAN+SOC single point with band energies (7 atoms, 75 k-points, with a search for the band edges over many further k-points): 16 s on 16 vCPUs (Intel Xeon).", "Together these used 59 vCPU-minutes."]}}